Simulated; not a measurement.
{"formula": "KNdS2", "space_group": "R-3m", "property": "point defect", "of": {"defect": "Nd on K's site"}, "method": {"name": "HSE06 supercell at one k-point, with the atoms held where r²SCAN+rVV10 left them after a search in PBEsol, and corrected for its size, with the 4f electrons of Nd held in the core, as many as Nd³⁺ has", "program": "VASP 6.6.1, with our DFT code for the band gap and the permittivities, and pydefect 0.10.1 for the correction", "known_error": "This sort of defect wasn't checked systematically, but donors' levels deeper than 0.1 eV were 0.3 eV from measured ones on average, and anion vacancies' 0.5 eV; any level at which the 4f shell of Nd gains or loses an electron is missing, and so is any charge that needs one."}, "notes": ["Charges from +2 to 0 were calculated, in a supercell of 48 atoms whose images lie 11.3 Å apart. There, at one mean-value k-point, away from Γ, VASP relaxed nine defect structures with PBEsol, and then, with r²SCAN+rVV10, the best at each charge that the defect held. A relaxation stops, often at its first step in the second functional, once it is predicted to gain under 4 meV more in the first or 8 meV in the second, and that gain is counted. One that runs out of steps may have up to 50 meV left. The size correction (after Kumagai and Oba) uses a static permittivity of 7.2 to 14.5 by axis.", "Only the nearest neighbours are listed, so longer bonds may be left out.", "The remaining notes are on the crystal's structure and ground state.", "Nd is calculated as trivalent, with its 4f electrons held in the core, so their moment and levels are left out. Its PAW file is pslibrary's, regenerated with an added f projector that was set by agreement with VASP.", "The gap in r²SCAN+rVV10 is usually too narrow, but the 4f levels that are left out, above all Pr's and Tb's, can really lie inside a wide gap, and make the real one narrower still."], "caution": "Some of these results are doubtful; see the notes after them.", "structure": {"cell": {"a": 4.17, "c": 21.857}, "sites": [["K", "3a", 0, 0, 0], ["Nd", "3b", 0, 0, 0.5], ["S", "6c", 0, 0, 0.237]], "relaxed_in": "r²SCAN+rVV10", "starting_structure": "a measured one from the Crystallography Open Database"}, "values": {"host_band_gap_eV": 3.13, "stable_charges": [2, 1, 0], "further_charges_may_be_stable": true, "transition_levels": [{"charges": "+2/+1", "above_valence_band_eV": 2.9, "below_conduction_band_eV": 0.23, "kind": "shallow donor"}, {"charges": "+1/0", "above_valence_band_eV": 3.07, "below_conduction_band_eV": 0.06, "kind": "shallow donor"}]}, "ground_state": {"method": "r²SCAN+rVV10", "program": "our DFT code", "energy_above_hull_meV_per_atom": 0, "magnetic_order_without_4f_moments": "none"}, "notes_on_the_results": {"notes": ["VASP then ran HSE06 on two of the defect's structures and on the perfect cell, with the atoms held. Those are the states that were stable in r²SCAN or might become so, and the hybrid hasn't tested any other charge. The valence-band top is the perfect cell's highest level, moved by r²SCAN's step from its k-point to the true top, and the gap of 3.1 eV is HSE06's by our DFT code. The 4f electrons of Nd are held in the core, so any band edge, level or trapping that they would bring is left out.", "As the Fermi level rises through the gap, the defect's charge goes from +2 to +1, then 0. (+2/+1) is shallow: no deeper state of its electron was found, and a hydrogen-like model with a calculated band mass of 0.55 free-electron masses binds it by roughly 0.23 eV. (+1/0) is shallow: no deeper state of its electron was found, and a hydrogen-like model with a calculated band mass of 0.55 free-electron masses binds it by roughly 0.057 eV. No negative state was found to be stable in the gap.", "Counting from the valence-band top, the study from r²SCAN+rVV10's energies, in the same gap, has (+2/+1) shallow, about 0.23 eV from the conduction-band bottom by a hydrogen-like model; (+1/0) shallow, about 0.057 eV from the conduction-band bottom by a hydrogen-like model.", "At a charge of +2, it has 6 S at 2.95 Å, where K had 6 S at 3.20 Å.", "In HSE06 some of the charge is in a band at a charge of +1, so that state is left out.", "No run was made at a negative charge, since the search stops where PBEsol shows no level of the defect's own for more electrons, so such a state isn't ruled out.", "These further numbers aren't settled. A state at a charge of +1 isn't counted, since some of the charge is in a band. If it is counted, then by HSE06's own states, at +2 and +1, (+2/+1) lies 0.52 eV below the conduction-band bottom. The energy of so spread an electron depends on the cell. At its one k-point, the perfect crystal's lowest empty level lies 0.12 eV above the conduction-band bottom, and the electron gains up to 0.10 eV by exchange with itself.", "A shallow level's depth isn't the hybrid's own, since the model takes its mass and permittivity from the study in r²SCAN. HSE06 often makes so wide a gap too narrow, by a few tenths of an eV or, in the widest, by over 2 eV, so levels may lie further from one edge or both than is given, and one just inside the true gap may be missed.", "The remaining notes are on the crystal's structure and ground state.", "Learned potentials relaxed some other structures of this formula and put them higher, and DFT didn't calculate them, so one may still be lower."]}, "run_times": {"this_property": ["Our DFT code, r²SCAN single point, 2 runs (4 atoms): 9 s (108 k-points) and 13 s (392 k-points) on 4 vCPUs (Intel Xeon).", "Our DFT code, r²SCAN single point with band energies, 3 runs (4 atoms): from 6 s (108 k-points, bands at 8 k-points) to 12 s (196 k-points, bands at 4 k-points) on 4 vCPUs (Intel Xeon), summing to 28 s.", "Our DFT code, HSE06 single point (4 atoms, 108 k-points): 22 s on 16 vCPUs (Intel Xeon).", "Our DFT code, r²SCAN DFPT Γ-point phonons, permittivity and Born charges with their ground state (4 atoms, 108 k-points, 144-point k-mesh for the field's response in a reduced basis, 400-point k-mesh for the sum of the electric susceptibility): 4.4 min on 4 vCPUs (Intel Xeon).", "pydefect, finite-size charge corrections, 8 runs: 2 to 4 s each on 4 vCPUs, summing to 25 s.", "Its runs, timed or not, include those on the perfect crystal, and the semilocal search for the defect's structures."]}}